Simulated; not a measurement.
{"formula": "C8H11FN6O7", "space_group": "Cc", "property": "spin–orbit splittings at the band edges", "method": {"name": "r²SCAN with spin–orbit coupling", "program": "dft", "known_error": "In our tests on 11 semiconductors with no atom heavier than tellurium, r²SCAN's split-off energies were typically 5% under the measured ones (in Carrier and Wei, arXiv:cond-mat/0403409), while its gaps are usually too narrow, and its spin splittings have had only one test against measurement (Sakano et al., arXiv:1205.3005)."}, "notes": ["The bands, and so the gap, were made self-consistent with spin–orbit coupling, with no atom moved.", "Coordinates of k are in the reciprocal axes of the conventional cell.", "The remaining notes are on the crystal's structure and ground state.", "In a crystal of molecules, the gap in r²SCAN+rVV10 was typically 35 to 45% narrower than by G₀W₀ in our tests."], "caution": "The crystal's structure or ground state is in some doubt; see the notes after the results.", "values": {"r²SCAN_gap_without_the_coupling_eV": 2.59, "r²SCAN_gap_with_the_coupling_eV": 2.59, "valence_top_at": "near k = (0.11, 0.44, 0.47)", "conduction_bottom_at": "near k = (0.08, 0.92, −0.29)", "valence_spin_splitting_meV": 0, "conduction_spin_splitting_meV": 0}, "structure": {"cell": {"a": 9.589, "b": 27.719, "c": 4.686, "beta": 110.09}, "sites": [["C", "4a", 0, 0.0677, 0], ["C", "4a", 0.037, 0.152, 0.9634], ["C", "4a", 0.1004, 0.0682, 0.2846], ["C", "4a", 0.1232, 0.2845, 0.1992], ["C", "4a", 0.1481, 0.3316, 0.2979], ["C", "4a", 0.173, 0.112, 0.4128], ["C", "4a", 0.2439, 0.3413, 0.6057], ["C", "4a", 0.2868, 0.2539, 0.669], ["H", "4a", 0.0488, 0.2758, -0.0275], ["H", "4a", 0.1706, 0.2111, 0.3069], ["H", "4a", 0.224, 0.4423, 0.662], ["H", "4a", 0.2094, 0.4936, 0.5084], ["H", "4a", 0.3071, 0.0832, 0.82], ["H", "4a", 0.3135, 0.1465, 0.7749], ["H", "4a", 0.3841, 0.306, 0.9891], ["H", "4a", 0.3761, 0.0101, 0.1833], ["H", "4a", 0.3953, 0.3897, 0.1211], ["H", "4a", 0.4396, 0.4644, 0.3944], ["H", "4a", 0.5022, 0.0307, 0.0883], ["O", "4a", 0.1055, 0.4113, 0.1658], ["O", "4a", 0.21, 0.4766, 0.6929], ["O", "4a", 0.2746, 0.3808, 0.7356], ["O", "4a", 0.3495, 0.22, 0.8277], ["O", "4a", 0.3943, 0.0269, 0.0149], ["O", "4a", 0.4877, 0.1431, 0.3388], ["O", "4a", 0.5029, 0.3094, 0.3152], ["N", "4a", 0.0755, 0.369, 0.0887], ["N", "4a", 0.1361, 0.1523, 0.2465], ["N", "4a", 0.1899, 0.2478, 0.3748], ["N", "4a", 0.2709, 0.1137, 0.6922], ["N", "4a", 0.3066, 0.3006, 0.7673], ["N", "4a", 0.4706, 0.3907, 0.3388], ["F", "4a", 0.129, 0.0284, 0.4582]], "relaxed_in": "r²SCAN+rVV10", "starting_structure": "a measured one from the Crystallography Open Database"}, "ground_state": {"method": "r²SCAN+rVV10", "program": "dft", "energy_above_hull_meV_per_atom": 228, "magnetic_order": "none"}, "notes_on_the_results": {"notes": ["Without the coupling, neither edge is a threefold level that lies clear of the other bands, so no split-off energy is given.", "Spins at the valence edge: the band's two branches lie within 1 meV of each other. The edge lies 0.125 Å⁻¹ from the zone-boundary point k = (0, 0, 0.5), where time reversal makes them meet, and 1.2 meV higher than the band there. That is more than the splitting, so the edge has been moved by something else, and no linear coefficient describes it.", "Spins at the conduction edge: the band's two branches lie within 1 meV of each other. The edge is a valley away from the k-points at which time reversal makes them meet, so it has no linear coefficient.", "The remaining notes are on the crystal's structure and ground state.", "Its volume ends 8% smaller and its cell's a ends 6% shorter than in the measured structure from which it began. The calculation leaves out thermal and zero-point expansion."]}, "run_times": {"this_property": ["r²SCAN single point, 2 runs (66 atoms): 12 s (20 k-points) and 29 s (64 k-points) on 16 vCPUs (Intel Xeon).", "r²SCAN single point with band energies, 2 runs (66 atoms, 20 k-points): 54 s (bands at 53 k-points) and 63 s (bands at 58 k-points) on 16 vCPUs (Intel Xeon).", "r²SCAN+SOC single point with band energies (66 atoms, 20 k-points, with a search for the band edges over many further k-points): 2.7 min on 16 vCPUs (Intel Xeon).", "Together these used 86 vCPU-minutes."]}}